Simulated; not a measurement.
{"formula": "TiAl3", "space_group": "P6_3/mmc", "property": "optical response and colour of a metal", "method": {"name": "r²SCAN", "program": "dft", "known_error": "In our tests on 21 metals, its reflectance near 633 nm missed the measured one by 4 percentage points in the median, but by 19 to 28 in copper, TiN and AuAl₂, and in an earlier test by 38 in VN."}, "notes": ["The spectrum is that of independent particles, without local fields or spin–orbit coupling. The free electrons' damping isn't calculated, but taken as 0.1 eV. The transitions between bands are smeared by 0.1 eV, and their lifetimes, which would smooth peaks and dips, are left out.", "A reflectance is a flat surface's at normal incidence, and the colour is that of its mirror reflection in daylight. They and ε are means over polarisations. The film is free-standing and has that mean ε, and the sunlight is AM1.5G. The sphere is far smaller than the wavelength, and a value for a range is a mean over photon energy. The dip is the lowest clear local minimum from 390 to 750 nm, and its place is only rough.", "The lowest plasmon is taken as the first energy at which ε₁ rises through zero with an ε₂ under 2, or under 5 if that zero is sharp. The strongest peak of energy loss can lie far higher. Over 8 eV ε₁ often grazes zero, so the plasmon can be many eV wide, and another zero could have counted. Its energy hasn't been tested against measurement."], "caution": "The crystal's structure or ground state is in some doubt; see the notes after the results.", "values": {"unscreened_plasma_energy_of_free_electrons_eV": 4.47, "polarisation_of_plasmon_and_onset": "none, as they are those of the mean ε", "lowest_plasmon_eV": 16.83, "interband_onset_eV": null, "reflectance_percent": {"450 nm": 53, "550 nm": 51, "633 nm": 54, "650 nm": 55}, "permittivity_at_633_nm": {"ε1": 2.8, "ε2": 23}, "dip_in_reflectance": {"wavelength_nm": 580, "reflectance_percent": 50}, "interband_ε2": {"0.5 eV": 41, "0.75 eV": 36, "1 eV": 29, "1.25 eV": 26, "1.5 eV": 24, "2 eV": 21, "3 eV": 22, "5 eV": 18}, "colour_CIELAB": {"L*": 77, "a*": 2, "b*": -2, "C*": 2}, "sunlight_absorbed_by_an_opaque_piece_percent": 44, "daylight_through_a_10_nm_film_percent": 21, "width_of_hyperbolic_range_eV": 0.0, "absorption_of_a_small_sphere_in_water_um2_per_um3": {"400 to 700 nm": 10, "700 to 1350 nm": 5.0}, "mean_interband_ε2_from_800_to_2500_nm": 31}, "structure": {"cell": {"a": 5.545, "c": 4.681}, "sites": [["Ti", "2c", "1/3", "2/3", 0.25], ["Al", "6h", 0.8345, 0.669, 0.25]], "relaxed_in": "r²SCAN", "starting_structure": "a calculated one from the Open Quantum Materials Database"}, "ground_state": {"method": "r²SCAN", "program": "dft", "energy_above_hull_meV_per_atom": 90, "magnetic_order": "none"}, "notes_on_the_results": {"notes": ["The mean ε₁ first rises through zero at 1.06 eV, but with an ε₂ of 30 that is too damped to count as a plasmon. The lowest zero that is sharp, or has little loss, is the plasmon at 16.83 eV.", "The mean ε₂ of the transitions between bands is already over 1 at 0.3 eV, the lowest energy that is looked at, so no onset is given. A clear window, in which it stays under 1 just above the plasmon, is looked for only where the plasmon lies under 5 eV.", "The absorption of a small sphere of it in water has no strong, clear peak between 0.5 and 5 eV, but rises to 29 μm² per μm³ by 5 eV. The sphere's plasmon needs ε₁ near −3.5 and a small ε₂.", "From 2.80 eV to 3.47 eV, ε₁ is negative for one polarisation and positive for another, and that is the widest of several such stretches. But to count as hyperbolic it has to be larger in size than ε₂ in both, and no such range is 0.05 eV wide. Within that stretch it comes nearest at 3.29 eV, where ε is 1.8 + 20i across c and −2.4 + 26i along c.", "The remaining notes are on the crystal's structure and ground state.", "The crystal lies 90 meV per atom above another structure of this formula, in space group I4/mmm."]}, "run_times": {"this_property": ["r²SCAN single point with independent-particle optics (8 atoms, 576 k-points, 49 empty bands): 7.9 min on 4 vCPUs (AMD EPYC)."]}}